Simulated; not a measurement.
{"formula": "Cs3NaAu2P2", "space_group": "Pm", "property": "relaxed structure and formation energy", "method": {"name": "r²SCAN+rVV10", "program": "dft"}, "notes": ["A learned potential took the relaxation's first steps, and DFT finished it. No distortion of lower symmetry was looked for, except any that an order of spins or orbitals brings, so the crystal may be unstable against one.", "The values with spin–orbit coupling rest on a further run, with no atom moved. All the others leave it out.", "The hull is built from a list of measured and predicted phases of these elements, in the same method. Most of those were relaxed by a learned potential and then loosely by DFT, which in a few left the potential's cell as it was.", "In our tests the cohesive energies of 22 transition metals missed by 0.4 eV per atom on average, and a compound carries its elements' errors in proportion.", "A label such as Cs1 counts that element's sites, in the structure's order.", "The formation energy is relative to bcc Cs, bcc Na, fcc Au and black P (measured enthalpies usually start from red P or else from white P, which lies higher).", "Our list of phases has no other structure of this formula, so none was compared."], "caution": "Some of these results are doubtful; see the notes after them.", "structure": {"cell": {"a": 6.457, "b": 6.25, "c": 6.582, "beta": 105.96}, "sites": [["Cs", "1a", 0, 0, 0], ["Cs", "1a", 0.3366, 0, 0.6447], ["Cs", "1b", 0.6436, 0.5, 0.9299], ["Na", "1b", 0.3703, 0.5, 0.3403], ["Au", "2c", 0.8044, 0.2441, 0.4467], ["P", "1a", 0.5553, 0, 0.2221], ["P", "1b", 0.0653, 0.5, 0.6242]], "relaxed_in": "r²SCAN+rVV10", "before_relaxation": {"source": "a calculated one from the Open Quantum Materials Database", "space_group": "Pm", "cell": {"a": 6.382, "b": 6.59, "c": 6.796, "beta": 106.15}, "sites": [["Cs", "1a", 0, 0, 0], ["Cs", "1a", 0.3313, 0, 0.6364], ["Cs", "1b", 0.6364, 0.5, 0.9367], ["Na", "1b", 0.3648, 0.5, 0.3607], ["Au", "2c", 0.7986, 0.2474, 0.4393], ["P", "1a", 0.5599, 0, 0.2247], ["P", "1b", 0.0525, 0.5, 0.6178]]}}, "values": {"formation_energy_eV_per_atom": -0.524, "energy_above_hull_meV_per_atom": 54, "cohesive_energy_eV_per_atom": 2.8, "band_gap_eV": 0.97, "gap_is_direct": false, "least_direct_gap_eV": 1.04, "density_g_per_cm3": 5.71, "volume_Å3_per_atom": 31.92, "magnetic_order": "none", "formation_energy_with_spin_orbit_eV_per_atom": -0.523, "band_gap_with_spin_orbit_eV": 0.9, "least_direct_gap_with_spin_orbit_eV": 1.0, "dimensions_of_bonding": 3, "is_polar": true, "nearest_neighbours_Å": {"Au–P": 2.38, "Na–P": 3.06, "Cs–P": 3.45, "Cs–Na": 3.61}, "neighbours": {"Cs1": "4 P (1 at 3.48, 1 at 3.56 and 2 at 4.08 Å), 3 Cs (1 at 3.60 and 2 at 3.83 Å) and 4 Au (2 at 3.82 and 2 at 3.83 Å)", "Cs2": "4 P (1 at 3.45, 2 at 3.57 and 1 at 3.67 Å), 3 Cs (1 at 3.60 and 2 at 3.89 Å), 4 Au (2 at 3.66 and 2 at 3.91 Å) and 2 Na at 3.75 Å", "Cs3": "2 Na at 3.61 and 3.80 Å, 4 Au (2 at 3.64 and 2 at 3.95 Å), 4 P (1 at 3.72, 2 at 3.79 and 1 at 3.80 Å) and 4 Cs (2 at 3.83 and 2 at 3.89 Å)", "Na": "3 P (1 at 3.06 and 2 at 3.51 Å), 2 Au at 3.13 Å and 4 Cs (1 at 3.61, 2 at 3.75 and 1 at 3.80 Å)", "Au": "2 P at 2.38 and 2.41 Å (172° apart), 2 Au at 3.05 and 3.20 Å, 1 Na at 3.13 Å and 6 Cs at 3.64 to 3.95 Å", "P1": "2 Au at 2.41 Å (79° apart), 6 Cs at 3.45 to 3.79 Å and 2 Na at 3.51 Å", "P2": "2 Au at 2.38 Å (84° apart), 1 Na at 3.06 Å and 6 Cs at 3.57 to 4.08 Å"}, "lowest_mixture_of_other_formulas": [{"formula": "Cs2AuP", "space_group": "Cmcm", "share_of_atoms": 0.75, "formation_energy_eV_per_atom": -0.59, "structure_is_by_analogy": true}, {"formula": "Na2AuP", "space_group": "Cmcm", "share_of_atoms": 0.25, "formation_energy_eV_per_atom": -0.54, "structure_is_by_analogy": true}], "energy_above_that_mixture_meV_per_atom": 54}, "notes_on_the_results": {"notes": ["Through its 3 P, Na shares corners with 2 Na (Na–P–Na 126°). That count leaves out Cs and Au.", "No moments survive from a start with parallel spins.", "The band gap is indirect, from a point near k = (0.39, 0.01, −0.07) to Γ. The least direct gap lies at Γ. Here k is in the reciprocal axes of the conventional cell.", "At its size, the gap in r²SCAN+rVV10 is typically 20 to 40% too narrow, by our tests, and can be under half the real one."], "on_the_method": {"known_error": "On compounds with a large volume per atom in our tests, it missed measured formation enthalpies by 0.06 eV per atom and volumes by 1.7% on average. Its competing phases and elements may have used any of our builds. Put on one zero, their energies agreed within 0.13 meV per atom in nine of ten, but about one magnetic run in fifty ended in another state."}}, "run_times": {"relaxation_and_ground_state": ["The learned potential PET-MAD, first guess at the structure, which DFT may not use (8 atoms): 13 s on 4 vCPUs (AMD EPYC).", "r²SCAN+rVV10 single point, 3 runs (8 atoms): from 26 s (144 k-points) to 34 s (36 k-points, spin-polarised) on 4 vCPUs (Intel Xeon), summing to 87 s.", "r²SCAN+rVV10 single point (8 atoms, 192 k-points): 15 s on 16 vCPUs (Intel Xeon).", "r²SCAN+rVV10 relaxation (8 atoms, 72 k-points, 7 steps): 13 s on 16 vCPUs (Intel Xeon).", "r²SCAN+rVV10 single point with band energies (8 atoms, 90 k-points, bands at 181 k-points): 13 s on 16 vCPUs (Intel Xeon).", "r²SCAN+rVV10 single point with band energies, 2 runs (8 atoms, 90 k-points): 45 s (bands at 15 k-points) and 50 s (bands at 29 k-points) on 4 vCPUs (Intel Xeon).", "r²SCAN+rVV10+SOC single point with band energies (8 atoms, 48 k-points, bands at 14 k-points): 26 s on 16 vCPUs (Intel Xeon).", "Together these used 31 vCPU-minutes."]}}